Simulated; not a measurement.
{"material": "amorphous SiO₂/largely crystalline HfO₂ with an oxide layer of 50% Sc and 50% Ta, at 10.9×10¹⁴ cations/cm²", "family": "thinner and thicker dipole layers between amorphous silica and largely crystalline hafnia", "design": {"dopant": "Ta", "codopant": "Sc", "share": 50, "cations": 12}, "added_cations_1e14_per_cm2": {"Sc": 5.44, "Ta": 5.44}, "method": "Learned potentials made this structure. NEP89 quenched the two films, and PET-MAD relaxed them, and then, with every mass set to 25 u, melted the middle of the stack at 5000 K, held it at 3200 K for 4.5 ps, cooled it to 1400 K in 9 ps and then to 100 K, and relaxed it. r²SCAN at 500 eV (PAW, Γ point, dipole correction) then relaxed it for up to 12 steps, towards 0.12 eV/Å. Atoms tagged 0 stayed where the potentials put them, and those tagged 2 moved as one body. The undoped stacks' and crystalline oxides' values were calculated beforehand in the DFT code, with the same PAW files. A threshold shift is the vacuum step of a blank, which is the same stack with a layer of HfO₂, less this stack's. The blank's layer has as many cations as this one. What HSE06 adds to the blank is taken from a blank with eight. No cell was tested for whether bonds still join the silica to the hafnia.", "check_against_measurements": "At this dose the method failed its check. With La, Al and Y, mean shifts from the blank were 0.37 V off, where predicting no shift gives 0.29, though the three came out in the measured order. From the stack with no layer, which wasn't the check's zero, they were 0.20 V off. The measured values were interpolated or scaled from other doses, and the other elements and quantities are unchecked at this one. Measured with Sc alone, in other stacks: −0.05 V for a whole film of its oxide, with fixed charge taken out (Adachi et al., ECS Transactions 11(4), 157, 2007). Measured with Ta alone, in other stacks: about +0.1 V from a cap of unknown dose (Sato et al., VLSI Symposium 2008).", "limits": "There is no silicon channel, gate metal or fixed charge, and the layer was put at the interface by hand. The potentials have no explicit long-range electrostatics. PET-MAD's energies favour large dipoles more than r²SCAN's do, so it probably exaggerates differences between layers. The slab's free faces can set its gap. The melt's height is fixed by an assumed volume for each oxide, which the added thickness mostly repeats.", "note": "This is one small glass. Its step scatters from glass to glass by 0.6 to 1.2 V, depending on the layer, so only the mean of many is a prediction. A state's shares are as the DFT code divides it among the atoms, and another division would give other shares.", "zero_of_the_shifts": "The blank only adds HfO₂ to HfO₂, which should shift nothing, yet its vacuum step lies 0.41 ± 0.05 V from that of the stack with no layer, for an unknown cause. So the zero of these shifts is unsure by about that much, and those from the blank were mostly more negative than the measured ones. This layer's mean shift is negative from the blank and positive from the stack with no layer, so the calculation doesn't show which way it moves a threshold.", "threshold_shift_of_all_cells_V": {"mean": -0.111, "standard_error": 0.075, "cells": 128, "mean_from_the_stack_with_no_layer": 0.299}, "r2SCAN": {"vacuum_step_hafnia_less_silica_eV": -2.578, "slab_gap_eV": 3.568, "highest_filled_state_shares": {"Si": 0.03, "O": 0.95, "Hf": 0.0, "Sc": 0.02, "Ta": 0.0}, "lowest_empty_state_shares": {"Si": 0.01, "O": 0.33, "Hf": 0.03, "Sc": 0.09, "Ta": 0.54}, "threshold_shift_V": 1.062, "largest_force_left_eV_per_angstrom": 0.116, "dopants": {"Sc": {"effective_coordination_number": 4.47, "oxygen_bond_angstrom": 2.05, "share_of_its_oxygens_on_Si": 0.46, "share_of_its_oxygens_on_Hf": 0.27}, "Ta": {"effective_coordination_number": 4.63, "oxygen_bond_angstrom": 1.915, "share_of_its_oxygens_on_Si": 0.21, "share_of_its_oxygens_on_Hf": 0.38}}, "Si_O_Si_bridges": 40, "oxygens_on_one_Si": 16, "O_O_bonds": 0}, "structure_from_the_learned_potentials": {"cell_angstrom": [10.5, 10.5, 31.0], "elements": "Si Si O O O Si O Si Si O O Si O O Si O O O O O O Si O O Si Si Si Si O O O Si O O O O Si O Si O O O O O Si O O O Si O O Si O Si O O Si O O O Si O Si O O O O O Si O Si O Hf O Hf O O O O O O O O O Hf Hf Hf Hf O O O O O O O Hf Hf Hf O O O O O Hf Hf O O O O Hf O Hf O O O Hf O Hf Hf O Hf O O Hf O O O O Hf Hf Hf O Hf O O O O O Hf O Hf O O O O O Sc O O O Ta O O O O Sc O Ta O O O Ta Sc O O Sc O Sc Ta Ta O Sc O O Ta O O O O O", "tags": "110100111011100001001011010000100110001000000011011111000101111100111011111111111121212121222112112221222221222212122122121212212121112121111222111111111111111111111111111111111111", "positions_angstrom": [[10.118, 7.092, 12.849], [5.606, 7.461, 9.655], [6.332, 1.3, 5.369], [3.39, 8.069, 12.384], [5.314, 8.679, 8.576], [4.929, 1.329, 6.222], [7.536, 3.456, 11.608], [8.216, 4.575, 10.663], [0.272, 0.584, 11.578], [9.841, 3.925, 7.096], [6.227, 9.764, 18.364], [6.278, 8.822, 17.065], [2.99, 5.423, 12.39], [1.359, 10.039, 5.615], [8.41, 9.022, 7.563], [3.289, 8.158, 5.796], [5.456, 6.79, 6.592], [7.612, 5.934, 11.277], [3.045, 9.826, 7.808], [9.927, 9.384, 7.134], [4.374, 6.454, 10.126], [8.284, 3.799, 7.558], [1.445, 3.603, 11.594], [0.052, 9.887, 10.47], [10.483, 0.13, 6.261], [1.87, 7.821, 14.85], [7.74, 1.018, 6.143], [6.879, 6.454, 7.287], [4.402, 2.863, 6.303], [0.426, 1.409, 7.131], [5.76, 9.273, 13.581], [3.821, 6.833, 6.575], [3.861, 0.31, 5.532], [7.24, 1.311, 12.899], [2.118, 3.481, 13.944], [8.003, 7.577, 6.958], [0.567, 2.962, 7.522], [3.082, 6.84, 8.053], [0.746, 4.145, 10.214], [7.867, 2.301, 7.13], [8.279, 9.181, 9.155], [9.19, 0.723, 5.389], [6.716, 6.516, 8.906], [3.444, 5.372, 5.948], [4.472, 10.071, 8.582], [1.948, 3.514, 6.948], [7.495, 9.062, 16.017], [4.258, 10.443, 10.129], [2.856, 9.693, 6.178], [0.618, 8.02, 13.805], [9.85, 4.765, 10.688], [3.271, 5.732, 9.19], [5.972, 8.197, 11.038], [1.668, 4.633, 12.864], [8.104, 3.951, 9.149], [0.556, 2.949, 9.14], [3.469, 4.04, 6.898], [9.76, 7.67, 11.353], [7.447, 10.14, 6.925], [0.836, 1.641, 16.505], [6.546, 2.815, 12.698], [9.452, 1.565, 11.223], [3.78, 6.671, 13.084], [0.379, 5.632, 13.014], [3.98, 4.497, 8.403], [5.157, 0.792, 7.756], [1.808, 5.295, 9.727], [4.854, 9.01, 16.301], [8.549, 0.657, 12.28], [7.414, 4.981, 6.862], [9.173, 9.037, 10.566], [8.732, 7.26, 13.719], [7.734, 6.602, 21.419], [2.436, 0.204, 21.736], [7.484, 1.318, 21.585], [9.632, 5.132, 18.449], [0.365, 0.009, 20.418], [6.014, 5.409, 21.763], [8.092, 7.536, 19.605], [0.753, 3.202, 20.203], [4.346, 5.254, 19.874], [9.397, 2.384, 21.867], [2.418, 9.638, 25.623], [6.033, 7.897, 21.802], [2.416, 2.954, 24.097], [2.589, 4.101, 19.859], [5.916, 8.203, 24.103], [9.41, 9.151, 19.839], [4.166, 6.8, 23.617], [7.433, 5.13, 19.642], [9.418, 9.634, 25.627], [7.666, 9.322, 23.81], [2.416, 1.578, 25.57], [9.391, 7.929, 21.945], [4.246, 2.71, 20.012], [4.168, 0.289, 25.194], [4.214, 1.583, 18.146], [9.274, 3.722, 19.954], [2.417, 6.829, 25.572], [0.666, 9.322, 23.807], [0.669, 6.801, 23.616], [3.775, 0.484, 13.36], [0.666, 4.072, 23.804], [5.916, 2.955, 24.097], [7.668, 0.288, 25.196], [2.414, 4.387, 25.624], [7.665, 6.802, 23.616], [0.991, 4.603, 16.21], [4.165, 1.551, 23.613], [7.667, 5.538, 25.196], [0.669, 1.55, 23.611], [9.417, 2.954, 24.097], [9.52, 5.367, 21.303], [5.918, 4.383, 25.626], [4.036, 8.138, 20.076], [4.166, 5.538, 25.198], [7.668, 1.55, 23.613], [2.309, 9.31, 20.237], [0.667, 5.538, 25.195], [9.417, 6.825, 25.57], [0.816, 1.608, 21.518], [4.167, 4.072, 23.809], [2.34, 7.993, 21.962], [9.417, 8.204, 24.101], [5.84, 2.713, 22.016], [4.17, 9.324, 23.806], [9.417, 1.574, 25.566], [8.102, 1.936, 16.134], [2.418, 8.205, 24.1], [4.09, 1.344, 21.534], [0.668, 0.289, 25.193], [5.734, 0.213, 21.652], [4.177, 6.639, 21.415], [2.787, 3.008, 18.053], [5.916, 9.632, 25.631], [6.411, 7.234, 17.517], [9.417, 4.385, 25.624], [2.518, 2.766, 21.942], [5.882, 3.976, 20.374], [7.514, 2.672, 20.132], [0.642, 6.682, 21.513], [5.918, 1.572, 25.564], [7.667, 4.072, 23.807], [5.914, 6.824, 25.572], [6.703, 3.504, 14.173], [1.161, 7.488, 16.293], [9.189, 8.385, 15.447], [7.978, 10.121, 20.77], [3.288, 0.973, 16.325], [1.772, 1.002, 11.681], [6.277, 3.02, 15.975], [5.014, 2.701, 12.248], [10.35, 9.984, 15.94], [9.126, 10.152, 18.168], [5.898, 2.476, 17.902], [6.893, 7.22, 12.57], [9.961, 0.184, 13.044], [1.662, 10.35, 16.478], [2.538, 9.306, 15.07], [7.176, 4.646, 16.844], [0.67, 7.925, 19.9], [9.449, 1.186, 17.094], [3.132, 2.174, 12.494], [5.328, 6.37, 13.299], [3.945, 0.218, 19.678], [2.429, 3.117, 16.004], [1.787, 5.586, 18.68], [4.524, 9.556, 11.856], [7.794, 6.031, 17.903], [0.566, 5.914, 17.345], [2.307, 5.511, 21.389], [5.79, 9.299, 20.225], [4.455, 3.424, 15.846], [1.895, 9.774, 18.178], [4.785, 10.24, 14.807], [8.104, 9.716, 11.613], [9.532, 2.383, 18.458], [5.801, 1.135, 15.414], [9.21, 6.892, 16.854], [2.964, 6.707, 14.544]]}, "structure_after_r2SCAN": {"cell_angstrom": [10.5, 10.5, 31.0], "elements": "Si Si O O O Si O Si Si O O Si O O Si O O O O O O Si O O Si Si Si Si O O O Si O O O O Si O Si O O O O O Si O O O Si O O Si O Si O O Si O O O Si O Si O O O O O Si O Si O Hf O Hf O O O O O O O O O Hf Hf Hf Hf O O O O O O O Hf Hf Hf O O O O O Hf Hf O O O O Hf O Hf O O O Hf O Hf Hf O Hf O O Hf O O O O Hf Hf Hf O Hf O O O O O Hf O Hf O O O O O Sc O O O Ta O O O O Sc O Ta O O O Ta Sc O O Sc O Sc Ta Ta O Sc O O Ta O O O O O", "tags": "110100111011100001001011010000100110001000000011011111000101111100111011111111111121212121222112112221222221222212122122121212212121112121111222111111111111111111111111111111111111", "positions_angstrom": [[10.157, 7.138, 12.834], [5.61, 7.466, 9.652], [6.332, 1.3, 5.369], [3.4, 8.109, 12.407], [5.314, 8.679, 8.576], [4.929, 1.329, 6.222], [7.6, 3.489, 11.615], [8.245, 4.6, 10.642], [0.338, 0.624, 11.465], [9.841, 3.925, 7.096], [6.244, 9.902, 18.33], [6.313, 8.954, 17.032], [3.022, 5.46, 12.42], [1.359, 10.039, 5.615], [8.41, 9.022, 7.563], [3.289, 8.158, 5.796], [5.456, 6.79, 6.592], [7.646, 5.961, 11.261], [3.045, 9.826, 7.808], [9.927, 9.384, 7.134], [4.383, 6.46, 10.134], [8.284, 3.799, 7.558], [1.462, 3.642, 11.586], [0.091, 9.89, 10.409], [10.483, 0.13, 6.261], [1.911, 7.913, 14.825], [7.74, 1.018, 6.143], [6.879, 6.454, 7.287], [4.402, 2.863, 6.303], [0.426, 1.409, 7.131], [5.795, 9.398, 13.557], [3.821, 6.833, 6.575], [3.861, 0.31, 5.532], [7.38, 1.371, 12.946], [2.149, 3.504, 13.922], [8.003, 7.577, 6.958], [0.567, 2.962, 7.522], [3.082, 6.84, 8.053], [0.759, 4.159, 10.194], [7.867, 2.301, 7.13], [8.279, 9.181, 9.155], [9.19, 0.723, 5.389], [6.716, 6.516, 8.906], [3.444, 5.372, 5.948], [4.472, 10.071, 8.582], [1.948, 3.514, 6.948], [7.539, 9.187, 15.995], [4.274, 10.469, 10.125], [2.856, 9.693, 6.178], [0.659, 8.08, 13.778], [9.874, 4.802, 10.665], [3.286, 5.74, 9.187], [5.982, 8.21, 11.038], [1.69, 4.666, 12.855], [8.104, 3.951, 9.149], [0.556, 2.949, 9.14], [3.469, 4.04, 6.898], [9.789, 7.698, 11.339], [7.447, 10.14, 6.925], [0.857, 1.76, 16.452], [6.626, 2.838, 12.702], [9.5, 1.585, 11.131], [3.809, 6.717, 13.103], [0.41, 5.676, 13.013], [3.98, 4.497, 8.403], [5.157, 0.792, 7.756], [1.822, 5.306, 9.723], [4.89, 9.142, 16.267], [8.643, 0.706, 12.244], [7.414, 4.981, 6.862], [9.204, 9.058, 10.537], [8.779, 7.32, 13.709], [7.778, 6.749, 21.391], [2.48, 0.357, 21.725], [7.527, 1.475, 21.565], [9.657, 5.263, 18.427], [0.403, 0.148, 20.432], [6.05, 5.562, 21.749], [8.126, 7.691, 19.597], [0.8, 3.361, 20.202], [4.38, 5.408, 19.862], [9.438, 2.526, 21.857], [2.459, 9.781, 25.607], [6.075, 8.055, 21.792], [2.457, 3.097, 24.081], [2.629, 4.256, 19.798], [5.957, 8.346, 24.087], [9.453, 9.299, 19.828], [4.207, 6.942, 23.601], [7.46, 5.287, 19.627], [9.459, 9.777, 25.612], [7.707, 9.464, 23.794], [2.457, 1.721, 25.554], [9.431, 8.082, 21.934], [4.291, 2.861, 19.979], [4.209, 0.432, 25.179], [4.238, 1.716, 18.123], [9.323, 3.859, 19.916], [2.458, 6.971, 25.557], [0.708, 9.464, 23.791], [0.71, 6.944, 23.6], [3.751, 0.54, 13.329], [0.707, 4.214, 23.789], [5.958, 3.098, 24.082], [7.709, 0.43, 25.18], [2.455, 4.529, 25.608], [7.706, 6.944, 23.601], [0.996, 4.719, 16.178], [4.206, 1.693, 23.598], [7.708, 5.681, 25.18], [0.71, 1.692, 23.596], [9.458, 3.097, 24.081], [9.56, 5.524, 21.275], [5.959, 4.526, 25.61], [4.077, 8.288, 20.076], [4.207, 5.681, 25.182], [7.709, 1.693, 23.597], [2.347, 9.468, 20.221], [0.708, 5.68, 25.179], [9.458, 6.968, 25.554], [0.857, 1.761, 21.504], [4.208, 4.215, 23.793], [2.372, 8.149, 21.952], [9.458, 8.347, 24.085], [5.878, 2.87, 22.002], [4.211, 9.467, 23.79], [9.458, 1.717, 25.55], [8.138, 2.079, 16.144], [2.459, 8.347, 24.084], [4.127, 1.502, 21.51], [0.709, 0.432, 25.177], [5.775, 0.376, 21.623], [4.208, 6.787, 21.393], [2.796, 3.13, 18.036], [5.957, 9.775, 25.616], [6.442, 7.377, 17.509], [9.458, 4.527, 25.608], [2.562, 2.912, 21.94], [5.918, 4.128, 20.356], [7.554, 2.831, 20.119], [0.679, 6.833, 21.494], [5.959, 1.715, 25.549], [7.708, 4.215, 23.791], [5.955, 6.966, 25.556], [6.744, 3.58, 14.16], [1.185, 7.615, 16.271], [9.223, 8.503, 15.394], [8.02, 10.282, 20.752], [3.306, 1.106, 16.308], [1.835, 1.067, 11.521], [6.296, 3.152, 15.962], [5.094, 2.69, 12.25], [10.372, 10.104, 15.933], [9.161, 10.281, 18.163], [5.928, 2.578, 17.883], [6.941, 7.243, 12.544], [10.081, 0.252, 12.969], [1.696, 10.463, 16.446], [2.562, 9.403, 15.049], [7.196, 4.78, 16.828], [0.713, 8.063, 19.879], [9.488, 1.306, 17.068], [3.175, 2.219, 12.4], [5.361, 6.441, 13.315], [3.97, 0.366, 19.668], [2.452, 3.233, 15.979], [1.825, 5.722, 18.632], [4.539, 9.584, 11.836], [7.821, 6.166, 17.879], [0.59, 6.039, 17.304], [2.337, 5.669, 21.35], [5.844, 9.45, 20.206], [4.481, 3.578, 15.872], [1.92, 9.928, 18.167], [4.811, 10.362, 14.765], [8.166, 9.758, 11.609], [9.592, 2.49, 18.457], [5.81, 1.277, 15.374], [9.233, 7.019, 16.823], [3.001, 6.781, 14.572]]}, "run_times": ["melt and quench of 2 cells with the learned potential PET-MAD, 64 runs (180 atoms): 2,666 to 7,675 s each on 4 vCPUs (AMD EPYC, Intel Xeon).", "r²SCAN relaxation, 128 runs (180 atoms): 144 to 955 s each on 16 vCPUs (AMD EPYC, Intel Xeon).", "HSE06 single point, 4 runs (180 atoms): 532 to 933 s each on 16 vCPUs (AMD EPYC)."]}